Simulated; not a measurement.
{"material": "A free film of monoclinic (P2₁/c) Hf0.5Zr0.5O2 with (111) faces, 5 layers of cations thick, in a 2×1 cell, at its crystal's own lattice, bare", "series": ["A free film of monoclinic (P2₁/c) Hf0.5Zr0.5O2 with (111) faces, 5 layers of cations thick, at its crystal's own lattice, bare. What changes is the cell, in which a larger one allows more reconstructions.", "A free film of a compound in the phase monoclinic (P2₁/c) with (111) faces, 5 layers of cations thick, in a 2×1 cell, at its crystal's own lattice, bare. What changes is the compound."], "method": "Plane-wave PAW DFT in VASP 6.6.1, with static nuclei and a 600 eV cutoff, on a neutral periodic film of Zr20Hf20O80 with 14 Å of vacuum and a dipole correction. It was cut from the crystal's r²SCAN+rVV10 structure (indexed on a cell of 5.107, 5.209 and 5.268 Å at 90.0°, 99.2° and 90.0°), with a face of 14.590 × 7.409 Å at 115.0°. Hf and Zr fill alternate planes, which cross the film. Energies are on a 1×1 k-mesh that is shifted off Γ. Levels are on a 1×2 one with Γ, which can miss a band's edge, and so are HSE06's energies, as differences from r²SCAN+rVV10's. One-shot HSE06 is HSE06's energy and levels on r²SCAN+rVV10's orbitals, without self-consistency. There is no vibrational energy, substrate or electrode. The learned potential PET-MAD, with an electrostatic term of ours, relaxed 874 arrangements of a face on 1 cut between the layers of cations, with the inside held, and then 22 whole films. With its steps, r²SCAN+rVV10 relaxed 1 structure. No larger cell was searched, and no other phase unless the film fell into it. Every atom was free, with no symmetry. The other functionals' values are single points on that structure and on its crystal's. By our own marks, a film keeps its phase if at most a twentieth of its middle layers' bonds break, as few are new, and as vectors they lie within 0.42 Å of the crystal's on average. A bond that moves by over 1.2 Å counts as broken.", "known_errors": ["r²SCAN+rVV10's bare surface energies, as means over Wulff shapes, against 17 measured on oxides, nearly all by calorimetry on powders: 28% off on average (our mark is 25%), and 7 are too large in size; the changes between them are 79% off (mark 50%), and 37 of 49 go the right way. This missed our marks. The measurements disagree too: monoclinic ZrO2 has 3.45 J/m² by its heat of solution (Radha et al., 2009), and 1.93 by that of adsorbing water (Drazin and Castro, 2015).", "r²SCAN+rVV10's shifts of the outer atoms, against 18 from diffraction on TiO2, Al2O3, MgO and ZnO: 64% off on average (our mark is 40%), and 12 are too large in size; 16 of 18 have the right sign. This missed our marks.", "The crystals' ionisation energies in HSE06, one-shot or self-consistent, against 9 from photoemission on oxides and GaN: 7% off on average (our mark is 10%), and 3 are too large in size; the changes between them are 71% off (mark 50%), and 24 of 27 go the right way. This missed our marks.", "A search with twice the effort, from another seed, found a lower form, by over 0.02 J/m², in 0 of 40 bare films that keep their phase. The largest gain was 0.00 J/m², or 0% of their mean surface energy.", "The records give the forms so found, but a film with no such start may have missed as much.", "In PBEsol, Quantum ESPRESSO's energies for each area differ from VASP's by 1.1% on average, in 82 of our bare films.", "On average over the 306 of our bare Hf0.5Zr0.5O2 films that had both, one-shot HSE06 differs from self-consistent HSE06 by 0.2% in the energy for each area, +0.05 eV (+0.6%) in the ionisation energy and +0.13 eV (+2.4%) in the gap."], "thickness_at_the_crystal's_density_nm": 1.41, "r²SCAN+rVV10_phase": "Of the 112 bonds that its middle has as cut, it has broken 0, and it has made 0 new. As vectors they lie 0.06 Å from the crystal's. The coordination there is 6.7. So it keeps its phase.", "energies": {"about": "The film's energy over that of its crystal, for the area of its two faces, so it's their mean.", "surface_energy_J_per_m2": {"r²SCAN+rVV10": 1.644, "r²SCAN": 1.41, "PBEsol": 1.34, "LDA": 1.579, "one-shot HSE06": 1.294, "spread_as_percent_of_the_main_value": 21}, "the_compound's_usual_phase": "monoclinic (P2₁/c)", "the_film's_energy_over_that_phase's_crystal_meV_per_cation": {"r²SCAN+rVV10": 502.5, "r²SCAN": 431.2, "PBEsol": 409.6, "LDA": 482.7, "one-shot HSE06": 395.5}}, "r²SCAN+rVV10_stress": {"about": "The film's stress beyond its crystal's, as the mean of its two faces. It's positive where a face would shrink, and x is along the cell's first axis.", "surface_stress_N_per_m": {"xx": 4.61, "yy": 1.89, "xy": -1.42}}, "levels_eV": {"the_top's_vacuum_over_the_bottom's": {"r²SCAN+rVV10": -0.01, "r²SCAN": -0.01, "PBEsol": 0.0, "LDA": -0.01}, "about_the_edges": "Against the vacuum beside each face. The film's own edges are its last filled and first empty levels, wherever in the film they lie. The crystal's edges are those of the bulk, placed by the mean potential at the middle layers' cations, so they leave out surface states and confinement.", "the_film's_own_edges": {"r²SCAN+rVV10": {"top": {"ionisation_energy": 7.12, "electron_affinity": 2.85}, "bottom": {"ionisation_energy": 7.13, "electron_affinity": 2.86}, "gap": 4.27}, "one-shot HSE06": {"top": {"ionisation_energy": 7.87, "electron_affinity": 2.4}, "bottom": {"ionisation_energy": 7.88, "electron_affinity": 2.41}, "gap": 5.47}}, "the_crystal's_edges": {"r²SCAN+rVV10": {"top": {"ionisation_energy": 7.27, "electron_affinity": 3.0}, "bottom": {"ionisation_energy": 7.28, "electron_affinity": 3.01}, "gap": 4.27}, "one-shot HSE06": {"top": {"ionisation_energy": 8.0, "electron_affinity": 2.56}, "bottom": {"ionisation_energy": 8.01, "electron_affinity": 2.57}, "gap": 5.45}}}, "r²SCAN+rVV10_structure": {"about": "Coordinations are Hoppe's effective ones, with their weighted bond lengths. An anion's charge is Bader's, with its hydrogens'. A face's anions are those down to 1.2 Å under its outer layer of cations.", "space_group_within_0.05_A": "P1", "its_cut_leaves_two_like_faces": true, "the_crystal": {"coordination": 6.7, "bond_A": 2.134, "bader_charge_e": 2.66, "anions": ["8 O on 3 cations at 2.09 Å, -1.31 e", "8 O on 4 cations at 2.20 Å, -1.36 e"]}, "layers_of_cations_from_the_top": {"coordination": [5.6, 6.7, 6.7, 6.7, 5.5], "bond_A": [2.109, 2.13, 2.131, 2.131, 2.106], "bader_charge_e": [2.63, 2.66, 2.66, 2.66, 2.62]}, "spacings_between_them_A": [2.818, 2.83, 2.831, 2.818], "their_changes_from_the_crystal's_percent": [-0.2, 0.2, 0.3, -0.2], "each_face's_anions_and_any_foreign_ones_inside": {"top": ["4 O on 2 cations at 2.00 Å, -1.26 e", "8 O on 3 cations at 2.15 Å, -1.33 e", "4 O on 4 cations at 2.21 Å, -1.35 e"], "bottom": ["4 O on 2 cations at 2.00 Å, -1.26 e", "8 O on 3 cations at 2.15 Å, -1.33 e", "4 O on 4 cations at 2.21 Å, -1.34 e"]}, "cell_A": [[14.59, 0.0, 0.0], [-3.13, 6.715, 0.0], [0.0, 0.0, 27.5]], "fractional_positions": {"O": "0.6688 0.2474 0.7455; 0.1688 0.2474 0.7455; 0.4884 0.3463 0.7366; 0.9884 0.3463 0.7366; 0.2646 0.9696 0.7329; 0.7646 0.9696 0.7329; 0.4780 0.8495 0.7271; 0.9780 0.8495 0.7271; 0.5906 0.6755 0.6877; 0.0906 0.6755 0.6877; 0.2916 0.5431 0.6851; 0.7916 0.5431 0.6851; 0.5589 0.1634 0.6691; 0.0589 0.1634 0.6691; 0.3793 0.2657 0.6637; 0.8793 0.2657 0.6637; 0.3556 0.9112 0.6443; 0.8556 0.9112 0.6443; 0.1743 0.0080 0.6376; 0.6743 0.0080 0.6376; 0.9487 0.6447 0.6288; 0.4487 0.6447 0.6288; 0.6510 0.4998 0.6226; 0.1510 0.4998 0.6226; 0.7681 0.3358 0.5840; 0.2681 0.3358 0.5840; 0.4693 0.1801 0.5762; 0.9693 0.1801 0.5762; 0.7419 0.8230 0.5704; 0.2419 0.8230 0.5704; 0.5699 0.9247 0.5608; 0.0699 0.9247 0.5608; 0.0306 0.5620 0.5437; 0.5306 0.5620 0.5437; 0.8565 0.6684 0.5355; 0.3565 0.6684 0.5355; 0.6304 0.3153 0.5242; 0.1304 0.3153 0.5242; 0.8307 0.1629 0.5188; 0.3307 0.1629 0.5188; 0.4508 0.9948 0.4816; 0.9508 0.9948 0.4816; 0.6510 0.8372 0.4754; 0.1510 0.8372 0.4754; 0.4244 0.4838 0.4660; 0.9244 0.4838 0.4660; 0.7530 0.5903 0.4572; 0.2530 0.5903 0.4572; 0.2137 0.2277 0.4403; 0.7137 0.2277 0.4403; 0.5384 0.3285 0.4311; 0.0384 0.3285 0.4311; 0.3119 0.9718 0.4231; 0.8119 0.9718 0.4231; 0.5133 0.8215 0.4166; 0.0133 0.8215 0.4166; 0.1301 0.6573 0.3784; 0.6301 0.6573 0.3784; 0.3326 0.5069 0.3711; 0.8326 0.5069 0.3711; 0.1065 0.1435 0.3638; 0.6065 0.1435 0.3638; 0.9289 0.2421 0.3559; 0.4289 0.2421 0.3559; 0.4034 0.8858 0.3372; 0.9034 0.8858 0.3372; 0.2220 0.9887 0.3324; 0.7220 0.9887 0.3324; 0.9910 0.6131 0.3141; 0.4910 0.6131 0.3141; 0.1900 0.4822 0.3135; 0.6900 0.4822 0.3135; 0.8040 0.3112 0.2737; 0.3040 0.3112 0.2737; 0.0164 0.1816 0.2663; 0.5164 0.1816 0.2663; 0.7923 0.8024 0.2646; 0.2923 0.8024 0.2646; 0.6173 0.9069 0.2545; 0.1173 0.9069 0.2545", "Hf": "0.6354 0.9924 0.7109; 0.1354 0.9924 0.7109; 0.4037 0.0542 0.7087; 0.9037 0.0542 0.7087; 0.8101 0.6443 0.6108; 0.3101 0.6443 0.6108; 0.0942 0.7153 0.6065; 0.5942 0.7153 0.6065; 0.4917 0.3055 0.5054; 0.9917 0.3055 0.5054; 0.7747 0.3797 0.5033; 0.2747 0.3797 0.5033; 0.1743 0.9670 0.4049; 0.6743 0.9670 0.4049; 0.4548 0.0343 0.4005; 0.9548 0.0343 0.4005; 0.8490 0.6116 0.3013; 0.3490 0.6116 0.3013; 0.1466 0.7234 0.2990; 0.6466 0.7234 0.2990", "Zr": "0.6359 0.4296 0.7033; 0.1359 0.4296 0.7033; 0.4320 0.5419 0.7001; 0.9320 0.5419 0.7001; 0.3267 0.1200 0.6001; 0.8267 0.1200 0.6001; 0.6066 0.1871 0.5959; 0.1066 0.1871 0.5959; 0.5069 0.7750 0.4976; 0.0069 0.7750 0.4976; 0.7895 0.8482 0.4953; 0.2895 0.8482 0.4953; 0.1867 0.4372 0.3944; 0.6867 0.4372 0.3944; 0.4707 0.5082 0.3899; 0.9707 0.5082 0.3899; 0.3783 0.0984 0.2908; 0.8783 0.0984 0.2908; 0.1462 0.1578 0.2888; 0.6462 0.1578 0.2888"}}, "run_times": ["a crystal's r²SCAN+rVV10 relaxation in VASP, with steps from PET-MAD (12 atoms): 255 s on 16 vCPUs (AMD EPYC).", "a search of the faces with the learned potential PET-MAD, 4 runs (60 to 120 atoms): 207 to 2,133 s each on 16 vCPUs (AMD EPYC, Intel Xeon).", "a film's r²SCAN+rVV10 relaxation in VASP, with steps from PET-MAD (60 atoms): 554 s on 16 vCPUs (Intel Xeon).", "a film's r²SCAN+rVV10 relaxation in VASP, with steps from PET-MAD (120 atoms): 977 s on 32 vCPUs (Intel Xeon).", "relaxations with the learned potential PET-MAD, 2 runs (60 atoms): 35 to 81 s each on 8 vCPUs (AMD EPYC).", "a film's single points in VASP, in r²SCAN+rVV10, r²SCAN, PBEsol and the LDA, with Bader's charges by critic2 (120 atoms): 3,290 s on 32 vCPUs (AMD EPYC).", "a film's one-shot HSE06 single point in VASP, after one in r²SCAN+rVV10 (120 atoms): 2,594 s on 32 vCPUs (Intel Xeon).", "a crystal's single points in VASP, in r²SCAN+rVV10, r²SCAN, PBEsol and the LDA, with Bader's charges by critic2 (24 atoms): 349 s on 8 vCPUs (AMD EPYC).", "a crystal's one-shot HSE06 single point in VASP, after one in r²SCAN+rVV10 (24 atoms): 420 s on 16 vCPUs (AMD EPYC).", "a crystal's single points in VASP, in r²SCAN+rVV10, r²SCAN, PBEsol and the LDA, with Bader's charges by critic2 (12 atoms): 322 s on 16 vCPUs (AMD EPYC).", "a crystal's one-shot HSE06 single point in VASP, after one in r²SCAN+rVV10 (12 atoms): 210 s on 8 vCPUs (AMD EPYC)."]}